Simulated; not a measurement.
{"formula": "C12H9CoO4", "space_group": "C2/c", "property": "relaxed structure and formation energy", "method": {"name": "r²SCAN+rVV10", "program": "dft", "known_error": "On molecular and organic crystals with hydrogen in our tests, none with a Hubbard U, it put 14 formation energies 0.1 eV per atom below their measured enthalpies, and made volumes 5% too small, on average. Its competing phases and elements may have used one too. Put on one zero, their energies agreed within 0.13 meV per atom in nine of ten, but about one magnetic run in fifty ended in another state."}, "notes": ["The hull is built from a list of measured and predicted phases of these elements, in the same method. Most of those were relaxed by a learned potential and then loosely by DFT, which in a few left the potential's cell as it was.", "In our tests the cohesive energies of 22 transition metals missed by 0.4 eV per atom on average, and a compound carries its elements' errors in proportion.", "The formation energy leaves out zero-point energy, which matters with so much hydrogen.", "An organic compound can lie far above the hull and still keep, since its bonds change only over high barriers.", "The groups are judged by their atoms' distances, and leave out bonds to metals.", "A label such as H1 counts that element's sites, in the structure's order.", "Our list of phases has no other structure of this formula, so none was compared.", "The gap in r²SCAN+rVV10 is typically 20 to 30% too narrow, by our tests."], "structure": {"cell": {"a": 7.208, "b": 10.742, "c": 12.162, "beta": 94.15}, "sites": [["Co", "4c", 0.25, 0.25, 0], ["H", "4e", 0, 0.0463, 0.25], ["H", "8f", 0.0409, 0.2791, 0.3657], ["H", "8f", 0.1159, 0.2298, 0.5844], ["H", "8f", 0.1297, 0.3586, 0.8042], ["H", "8f", 0.1546, 0.0084, 0.0529], ["C", "8f", 0.0152, 0.2953, 0.5482], ["C", "8f", 0.025, 0.3203, 0.0662], ["C", "8f", 0.1129, 0.365, 0.8915], ["C", "8f", 0.1771, 0.4064, 0.0763], ["C", "8f", 0.22, 0.0547, 0.8181], ["C", "8f", 0.2299, 0.4345, 0.9679], ["O", "8f", 0.116, 0.0424, 0.3269], ["O", "8f", 0.2372, 0.1154, 0.7336]], "relaxed_in": "r²SCAN+rVV10", "before_relaxation": {"source": "a measured one from the Crystallography Open Database", "space_group": "C2/c", "cell": {"a": 7.403, "b": 10.964, "c": 12.293, "beta": 94.3}, "sites": [["Co", "4c", 0.25, 0.25, 0], ["H", "4e", 0, 0.0818, 0.25], ["H", "8f", 0.0261, 0.2836, 0.3742], ["H", "8f", 0.1009, 0.2435, 0.5738], ["H", "8f", 0.1102, 0.3687, 0.8205], ["H", "8f", 0.1846, 0.0138, 0.0452], ["C", "8f", 0.0109, 0.2955, 0.5442], ["C", "8f", 0.0313, 0.3182, 0.0685], ["C", "8f", 0.1083, 0.3663, 0.8961], ["C", "8f", 0.1767, 0.4029, 0.0785], ["C", "8f", 0.2207, 0.0583, 0.8168], ["C", "8f", 0.2243, 0.4326, 0.9719], ["O", "8f", 0.1164, 0.0343, 0.3266], ["O", "8f", 0.2403, 0.1159, 0.733]]}}, "values": {"formation_energy_eV_per_atom": -0.283, "energy_above_hull_meV_per_atom": 222, "cohesive_energy_eV_per_atom": 5.28, "band_gap_eV": 2.73, "gap_is_direct": true, "least_direct_gap_eV": 2.73, "density_g_per_cm3": 1.95, "volume_Å3_per_atom": 9.03, "magnetic_order": "none", "covalent_groups_of_non_metals_per_formula_unit": {"C6H5O2": 1, "C6H4O2": 1}, "dimensions_of_bonding": 1, "is_polar": false, "nearest_neighbours_Å": {"H–C": 1.08, "H–O": 1.21, "C–O": 1.23, "C–C": 1.42, "Co–C": 2.01}, "neighbours": {"Co": "10 C (6 at 2.01 and 4 at 2.02 Å)", "H1": "2 O at 1.21 Å (176° apart)", "H2, H3, H4 and H5": "1 C at 1.08 Å", "C1, C2, C3 and C6": "1 H at 1.08 Å, 2 C at 1.42 to 1.43 Å (C–C–C 108°) and 1 Co at 2.01 to 2.02 Å", "C4": "3 C (2 at 1.43 and 1 at 1.50 Å) and 1 Co at 2.01 Å", "C5": "2 O at 1.23 and 1.29 Å (126° apart) and 1 C at 1.50 Å", "O1": "1 H at 1.21 Å and 1 C at 1.29 Å", "O2": "1 C at 1.23 Å"}, "lowest_mixture_of_other_formulas": [{"formula": "H2O", "space_group": "R-3", "share_of_atoms": 0.462, "formation_energy_eV_per_atom": -1.067, "structure_is_from": "the Materials Project"}, {"formula": "C", "share_of_atoms": 0.452}, {"formula": "CH4", "space_group": "I-43m", "share_of_atoms": 0.048, "formation_energy_eV_per_atom": -0.258, "structure_is_from": "the Materials Project"}, {"formula": "Co", "share_of_atoms": 0.038}], "energy_above_that_mixture_meV_per_atom": 222}, "measured": ["Measured at an unlisted temperature: a = 7.403 Å, b = 10.964 Å, c = 12.293 Å and β = 94.30° (Braga et al., Chemical Communications, 1999; COD 7110629). The relaxed volume is 5.6% smaller. In the measured cell, the relaxed fractional coordinates put every atom but H within 0.09 Å of its measured place, and every H within 0.39 Å. A measured place of H is often rough, above all where it was found with X-rays, which hardly see H and put it too near the atom that it is bonded to."], "notes_on_the_results": {"notes": ["DFT reaches this structure both by itself and after a learned potential has taken the relaxation's first steps. No distortion of lower symmetry was looked for, except any that an order of spins or orbitals brings, so the crystal may be unstable against one.", "Its volume ends 6% smaller than in the measured structure from which it began. The calculation leaves out thermal and zero-point expansion.", "The strongest bonds, judged by their lengths, form chains, and the shortest contact between those is H–O at 2.36 Å. Between atoms other than H it is C–O at 3.09 Å.", "The formation energy is relative to ferromagnetic fcc Co (lower in r²SCAN+rVV10 than its usual form), H₂ molecules, graphite and O₂ molecules.", "No moments survive from a start with parallel spins.", "The band gap is direct, at the zone-boundary point k = (0, 1, 0). Here k is in the reciprocal axes of the conventional cell."]}, "run_times": {"relaxation_and_ground_state": ["The learned potential PET-OMat, first guess at the structure, which DFT may not use (52 atoms): 30 s on 4 vCPUs (AMD EPYC).", "r²SCAN+rVV10 single point, 4 runs (52 atoms, 18 k-points, spin-polarised): 11 to 16 s each on 16 vCPUs (AMD EPYC), summing to 51 s.", "r²SCAN+rVV10 relaxation, 5 runs (52 atoms): from 9 s (24 k-points, 2 steps) to 29 s (18 k-points, 13 steps) on 16 vCPUs (AMD EPYC), summing to 1.7 min.", "r²SCAN+rVV10 single point with band energies, 2 runs (52 atoms, 24 k-points): 6 s (bands at 5 k-points) and 12 s (bands at 51 k-points) on 16 vCPUs (AMD EPYC).", "Together these used 47 vCPU-minutes."]}}